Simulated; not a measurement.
{"formula": "SrLaGaO4", "space_group": "I4mm", "property": "point defect", "of": {"defect": "Sr on La's site"}, "method": {"name": "r²SCAN supercell at one k-point, searched from several starting structures in PBEsol, relaxed in VASP, given its energies by single points in our DFT code, corrected for its size, and set against HSE06's band edges", "program": "VASP 6.6.1 for the supercells' structures, with our DFT code for their energies, our DFT code for the band edges and the permittivity, and pydefect 0.10.1 for the correction", "known_error": "This sort of defect wasn't checked systematically, but donors' levels deeper than 0.1 eV were 0.4 eV from measured ones on average, and anion vacancies' 0.6 eV, and localised holes were up to 0.8 eV too deep; formation energies were 0.5 eV off for Schottky and Frenkel pairs, nearly all in halides, and a like calculation of neutral oxygen vacancies was 0.8 eV off. All those tests but the oxygen vacancies' had VASP's energies for the supercells, and not our DFT code's. The cells weren't relaxed again in our DFT code, which would usually change the energies only slightly. A capture's relaxation and emission peak are more sensitive to that."}, "notes": ["Charges from +1 to −1 were calculated, in a supercell of 63 atoms whose images lie 10.3 Å apart. There, at one mean-value k-point, away from Γ, VASP relaxed nine defect structures with PBEsol, and then, with r²SCAN, the best at each charge that the defect held. A relaxation stops, often at its first step in the second functional, once it is predicted to gain under 4 meV more in the first or 8 meV in the second, and that gain is counted. One that runs out of steps may have up to 50 meV left. The size correction (after Kumagai and Oba) uses a static permittivity of 21 to 29 by axis.", "The remaining notes are on the crystal's structure and ground state.", "The gap in r²SCAN is typically 20 to 30% too narrow, by our tests."], "caution": "Some of these results are doubtful; see the notes after them.", "values": {"host_band_gap_eV": 4.79, "stable_charges": null, "transition_levels": [{"charges": "+1/0", "above_valence_band_eV": null, "below_conduction_band_eV": null}, {"charges": "0/-1", "above_valence_band_eV": null, "below_conduction_band_eV": null}], "formation_energy_with_fermi_level_at_valence_band_top_eV": {"+1": null, "0": 1.0, "-1": 1.84}, "formation_energy_with_fermi_level_in_mid_gap_eV": -0.55, "growth_for_these_energies": {"favours_the_defect": "most", "chemical_potentials_from_elements_at_0_K_eV": {"Sr": -4.85, "La": -7.61}, "in_equilibrium_with": ["O₂ gas at 1000 K and 1 bar", "solid Sr₄Ga₂O₇ (structure by analogy)"]}, "opposite_growth": {"chemical_potentials_from_elements_at_0_K_eV": {"Sr": -2.3, "La": -3.63}, "in_equilibrium_with": ["elemental Ga", "solid La₃GaO₆ from the Materials Project"], "adds_to_formation_energy_eV": 1.43}, "unpaired_electrons": {"+1": null, "0": 1, "-1": 0}, "capture_of_a_carrier": {"charge_before": 0, "captures": "electron", "zero_phonon_line_eV": 3.95, "relaxation_energy_eV": 1.09, "mean_phonon_energy_meV": 46, "huang_rhys_factor": 23.6, "classical_barrier_to_nonradiative_capture_eV": 1.89, "emission_peak_if_radiative_eV": 2.86, "emission_width_at_300_K_eV": 0.62}}, "structure": {"cell": {"a": 3.849, "c": 12.575}, "sites": [["Sr", "2a", 0, 0, 0], ["La", "2a", 0, 0, 0.2836], ["Ga", "2a", 0, 0, 0.6353], ["O", "2a", 0, 0, 0.4739], ["O", "2a", 0, 0, 0.8068], ["O", "4b", 0, 0.5, 0.147]], "relaxed_in": "r²SCAN", "starting_structure": "a calculated one from the Materials Project"}, "ground_state": {"method": "r²SCAN", "program": "our DFT code", "energy_above_hull_meV_per_atom": 0, "magnetic_order": "none"}, "notes_on_the_results": {"notes": ["Aligned by the mean electrostatic potential, HSE06's valence-band top lies 0.75 eV below r²SCAN's, and its conduction-band bottom 0.28 eV above r²SCAN's, whose gap is 3.76 eV with the supercell's settings. Unless it is said below, a deep level stays put while those edges move, so its depth changes by that edge's shift.", "The formation energies and levels are from single points in our DFT code with r²SCAN, at the same k-point, on the structures that VASP relaxed: the perfect cell's and the defect's at charges of +1 and −1, and also as the trapped hole distorts it. The elements' energies are our DFT code's too, as the chemical potentials are. The structures, the spins, the orbitals that decide which states count and the relaxation that follows a capture are VASP's. So are r²SCAN's own gap and band edges above, and the energy by which the perfect crystal traps a carrier, which therefore compares only roughly with the energies here.", "The level (+1/0) isn't settled, since if the localised hole comes out too deep, it comes out too near the valence band. At the level (0/−1) the hole is localised on a pair of O that were 2.88 Å apart. Its energy is taken from the orbital that it empties, in the distorted cell with that orbital filled, since r²SCAN would spread it out, and moves with the valence-band top from r²SCAN to HSE06.", "At a charge of −1, it has 9 O at 2.46 to 2.89 Å, where La had 9 O at 2.39 to 2.74 Å. At a charge of +1, it has 9 O at 2.53 to 2.86 Å, where La had 9 O at 2.39 to 2.74 Å, and 2 O atoms have moved 0.7 to 0.9 Å off their sites, and two O have formed a bond of 1.55 Å. At a charge of 0 the defect has the localised hole. It is shared by two O, which close from 2.88 to 2.55 Å and hold 58% and 24% of its orbital.", "At a charge of 0 the defect can capture an electron from the conduction-band bottom, which frees 3.95 eV. The atoms then move, by 2.9 amu^½ Å in mass-weighted distance, and give 1.09 eV to phonons, so the emission peaks at 2.86 eV. Of that relaxation, 0.36 eV is the correction for the cell's size, mostly for the ions' polarisation beyond it. The motion and its forces are only those within the cell. By the forces that set off that motion, the phonons' mean energy is 46 meV, and so the Huang–Rhys factor is 24. That makes the band 0.53 eV wide at half its height in the cold, and 0.62 eV at 300 K. The two states' parabolas cross 1.9 eV up, which is the classical barrier to capture without light. Any error in HSE06's gap passes into these energies. Stiff modes rule the phonons' mean energy, so the Huang–Rhys factor is a lower bound. In our tests in GaN, this method's emission peaks were 0.15 to 0.9 eV too low.", "Much of the conduction-band bottom lies on La, whose 4f levels r²SCAN misplaces, so the defect's levels are less sure than usual.", "By this method a hole also traps itself in the perfect crystal, by 0.59 eV, so no more than the rest of its depth binds it to the defect.", "O₂ is taken as no richer than at 1000 K and 1 bar, and all else is at 0 K. With the Fermi level less than 2.94 eV below the conduction-band bottom its energy is below zero, so it would form until it had pushed the Fermi level back.", "The charge 0 is stable by only 0.30 eV, which is within this method's error, so it may not be stable at all. This Sr has no valence electron left to give once the defect's charge is −1, so at +1 the further holes are on the host's atoms. Only the nearest neighbours are listed, so longer bonds may be left out. HSE06 often makes so wide a gap too narrow, by a few tenths of an eV or, in the widest, by over 2 eV, so levels may lie further from one edge or both than is given, and one just inside the true gap may be missed. The edges' error also passes into the formation energies of charged states, and of those with a shallow or localised carrier.", "With two or more holes, this defect may have a lower structure than the search found, since two O atoms can then bond, and not every pair was tried. So the values that this is likeliest to change aren't given, and the others are for the structures that were found."]}, "run_times": {"this_property": ["Our DFT code, r²SCAN single point (7 atoms, 100 k-points): 5 s on 4 vCPUs (Intel Xeon).", "Our DFT code, HSE06 single point with band energies (7 atoms, 75 k-points, bands at 4 k-points): 23 s on 16 vCPUs (Intel Xeon).", "Our DFT code, r²SCAN single point with band energies (7 atoms, 243 k-points, bands at 4 k-points): 5 s on 4 vCPUs (Intel Xeon).", "Our DFT code, r²SCAN DFPT Γ-point phonons, permittivity and Born charges with their ground state (7 atoms, 100 k-points, further k-points of its own for the field's response): 29 s on 4 vCPUs (AMD EPYC).", "pydefect, finite-size charge corrections, 15 runs: 2 to 4 s each on 4 vCPUs, summing to 39 s.", "Our DFT code, r²SCAN single point, 4 runs (63 atoms, 1 k-point): from 59 s (charged cell) to 1.7 min on 4 vCPUs (Intel Xeon), summing to 5.5 min.", "Our DFT code, r²SCAN single point with band energies (7 atoms, 243 k-points, bands at 19 k-points): 24 s on 4 vCPUs (Intel Xeon).", "Its runs, timed or not, include those on the perfect crystal, and any on an element, but not those behind its hull of competing phases."]}}